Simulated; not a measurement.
{"formula": "Cs2SO4", "space_group": "Pnma", "property": "point defect", "of": {"defect": "Na on Cs's site", "site": ["Cs", "4c", 0.0121, 0.25, 0.1982]}, "method": {"name": "r²SCAN supercell at one k-point, searched from several starting structures in PBEsol, relaxed in VASP, given its energies by single points in our DFT code, corrected for its size, and set against HSE06's band edges", "program": "VASP 6.6.1 for the supercells' structures, with our DFT code for their energies, our DFT code for the band edges and the permittivity, and pydefect 0.10.1 for the correction", "known_error": "This sort of defect wasn't checked systematically, but donors' levels deeper than 0.1 eV were 0.4 eV from measured ones on average, and anion vacancies' 0.6 eV, and localised holes were up to 0.8 eV too deep; formation energies were 0.5 eV off for Schottky and Frenkel pairs, nearly all in halides, and a like calculation of neutral oxygen vacancies was 0.8 eV off. All those tests but the oxygen vacancies' had VASP's energies for the supercells, and not our DFT code's. The cells weren't relaxed again in our DFT code, which would usually change the energies only slightly. A capture's relaxation and emission peak are more sensitive to that."}, "notes": ["The remaining notes are on the crystal's structure and ground state.", "The gap in r²SCAN is typically 20 to 30% too narrow, by our tests."], "caution": "Some of these results are doubtful; see the notes after them.", "values": {"host_band_gap_eV": 7.02, "stable_charges": [1, 0, -1], "transition_levels": [{"charges": "+1/0", "above_valence_band_eV": 1.13, "below_conduction_band_eV": 5.89, "kind": "hole localised at the defect"}, {"charges": "0/-1", "above_valence_band_eV": 6.6, "below_conduction_band_eV": 0.42}], "formation_energy_with_fermi_level_at_valence_band_top_eV": {"+1": -0.55, "0": 0.58, "-1": 7.18, "-2": 14.4}, "formation_energy_with_fermi_level_in_mid_gap_eV": 0.58, "growth_for_these_energies": {"favours_the_defect": "most", "chemical_potentials_from_elements_at_0_K_eV": {"Na": -3.54, "Cs": -3.81}, "in_equilibrium_with": ["solid Na₂SO₄ from the Materials Project"]}, "unpaired_electrons": {"+1": 1, "0": 0, "-1": 1}, "capture_of_a_carrier": {"charge_before": 1, "captures": "electron", "zero_phonon_line_eV": 5.89, "relaxation_energy_eV": 1.28, "mean_phonon_energy_meV": 78, "huang_rhys_factor": null, "classical_barrier_to_nonradiative_capture_eV": 4.18, "emission_peak_if_radiative_eV": 4.62, "emission_width_at_300_K_eV": 0.78}}, "structure": {"cell": {"a": 8.279, "b": 6.259, "c": 10.962}, "sites": [["Cs", "4c", 0.0121, 0.25, 0.1982], ["Cs", "4c", 0.3264, 0.25, 0.9086], ["S", "4c", 0.2587, 0.25, 0.5828], ["O", "4c", 0.2026, 0.25, 0.4536], ["O", "4c", 0.4376, 0.25, 0.5881], ["O", "8d", 0.1949, 0.056, 0.6448]], "relaxed_in": "r²SCAN", "starting_structure": "a measured one from the Crystallography Open Database"}, "ground_state": {"method": "r²SCAN", "program": "our DFT code", "energy_above_hull_meV_per_atom": 0, "magnetic_order": "none"}, "notes_on_the_results": {"notes": ["Charges from +2 to −2 were calculated, in a supercell of 56 atoms whose images lie 10.4 Å apart. There, at one mean-value k-point, away from Γ, VASP relaxed 20 defect structures with PBEsol, and then, with r²SCAN, the best at each charge that the defect held. A relaxation stops, often at its first step in the second functional, once it is predicted to gain under 4 meV more in the first or 8 meV in the second, and that gain is counted. One that runs out of steps may have up to 50 meV left. The size correction (after Kumagai and Oba) uses a static permittivity of 6.4 to 7.0 by axis. Of two sites it is on the one that is lowest at a charge of 0, by 0.21 eV in PBEsol. Its other charges were started only there, and on another site its levels may differ.", "Aligned by the mean electrostatic potential, HSE06's valence-band top lies 0.84 eV below r²SCAN's, and its conduction-band bottom 0.15 eV above r²SCAN's, whose gap is 6.03 eV with the supercell's settings. Unless it is said below, a deep level stays put while those edges move, so its depth changes by that edge's shift.", "The formation energies and levels are from single points in our DFT code with r²SCAN, at the same k-point, on the structures that VASP relaxed: the perfect cell's and the defect's at charges of 0, −1 and −2, and also as the trapped hole distorts it. The elements' energies are our DFT code's too, as the chemical potentials are. The structures, the spins, the orbitals that decide which states count and the relaxation that follows a capture are VASP's. So are r²SCAN's own gap and band edges above, and the energy by which the perfect crystal traps a carrier, which therefore compares only roughly with the energies here.", "At the level (+1/0) the hole is localised on a pair of O that were 2.43 Å apart. Its energy is taken from the orbital that it empties, in the distorted cell with that orbital filled, since r²SCAN would spread it out, and moves with the valence-band top from r²SCAN to HSE06.", "At a charge of 0, it has 5 O at 2.40 to 2.76 Å and 1 S at 3.12 Å, where Cs had 9 O at 3.06 to 3.38 Å and 1 S at 3.73 Å (of which 4 O are now 3.97 to 4.49 Å away), and lies 1.2 Å off the site. At a charge of −1, with one unpaired electron and 39% of the atoms' spin on one Na, it has 4 O at 2.41 to 3.10 Å and 1 S at 3.31 Å, where Cs had 9 O at 3.06 to 3.38 Å and 1 S at 3.73 Å (of which 5 O are now 3.42 to 4.31 Å away), and lies 0.9 Å off the site. At a charge of +1 the defect has the localised hole. It is shared by two O, which close from 2.43 to 2.24 Å and hold 52% and 38% of its orbital.", "At a charge of −2 it or the atoms near it can rearrange, but the best such structure that was found misses being stable by 0.20 eV where it comes nearest: it has 4 O at 2.66 to 3.58 Å and 1 S at 3.26 Å, where Cs had 9 O at 3.06 to 3.38 Å and 1 S at 3.73 Å (of which 5 O are now 3.63 to 4.24 Å away), and lies 0.7 Å off the site.", "At a charge of +1 the defect can capture an electron from the conduction-band bottom, which frees 5.89 eV. The atoms then move, by 5.6 amu^½ Å in mass-weighted distance, and give 1.28 eV to phonons, so the emission peaks at 4.62 eV. Of that relaxation, 0.44 eV is the correction for the cell's size, mostly for the ions' polarisation beyond it. The motion and its forces are only those within the cell. By the forces that set off that motion, the phonons' mean energy is 78 meV, and so the Huang–Rhys factor is 16. That makes the band 0.74 eV wide at half its height in the cold, and 0.78 eV at 300 K. The two states' parabolas cross 4.2 eV up, which is the classical barrier to capture without light. Any error in HSE06's gap passes into these energies. Stiff modes rule the phonons' mean energy, and far softer ones the atoms' motion, so that Huang–Rhys factor can't be trusted. The electron is taken from its band's edge, though by this method it first traps itself in this crystal, by 0.71 eV, which would lower the zero-phonon line by as much. In our tests in GaN, this method's emission peaks were 0.15 to 0.9 eV too low.", "At a charge of −2 at least one starting structure didn't settle, or rearranged the whole cell, and is left out.", "By this method a hole also traps itself in the perfect crystal, by 0.98 eV, so no more than the rest of its depth binds it to the defect.", "O₂ is taken as no richer than at 1000 K and 1 bar, and all else is at 0 K. With the Fermi level less than 0.55 eV above the valence-band top its energy is below zero, so it would form until it had pushed the Fermi level back.", "By this method, the last hole at a charge of +1 is bound hardly more deeply, if at all, than one that traps itself in the perfect crystal, which gains 0.98 eV with its self-interaction avoided. So it may belong or pass to the host, and that charge may not be stable. By this method, the last electron at a charge of −1 is bound hardly more deeply, if at all, than one that traps itself in the perfect crystal, which gains 0.71 eV with its self-interaction avoided. So it may belong or pass to the host, and that charge may not be stable. An electron that might trap itself beside it wasn't sought. Only the nearest neighbours are listed, so longer bonds may be left out. HSE06 often makes so wide a gap too narrow, by a few tenths of an eV or, in the widest, by over 2 eV, so levels may lie further from one edge or both than is given, and one just inside the true gap may be missed. The edges' error also passes into the formation energies of charged states, and of those with a shallow or localised carrier.", "The remaining notes are on the crystal's structure and ground state.", "Learned potentials relaxed some other structures of this formula and put them higher, and DFT didn't calculate them, so one may still be lower."]}, "run_times": {"this_property": ["Our DFT code, r²SCAN single point (28 atoms, 24 k-points): 21 s on 4 vCPUs (Intel Xeon).", "Our DFT code, HSE06 single point with band energies (28 atoms, 12 k-points, bands at 1 k-point): 99 s on 16 vCPUs (Intel Xeon).", "Our DFT code, r²SCAN single point with band energies (28 atoms, 54 k-points, bands at 4 k-points): 9 s on 16 vCPUs (AMD EPYC).", "Our DFT code, r²SCAN DFPT Γ-point phonons, permittivity and Born charges with their ground state (28 atoms, 24 k-points, further k-points of its own for the field's response): 76 s on 16 vCPUs (AMD EPYC).", "pydefect, finite-size charge corrections, 34 runs: 2 to 4 s each on 4 vCPUs (AMD EPYC), summing to 95 s.", "Our DFT code, r²SCAN single point, 5 runs (56 atoms, 1 k-point): from 34 s to 55 s (spin-polarised, charged cell) on 4 vCPUs (Intel Xeon), summing to 3.4 min.", "Our DFT code, r²SCAN single point with band energies (28 atoms, 54 k-points, bands at 12 k-points): 84 s on 4 vCPUs (Intel Xeon).", "Its runs, timed or not, include those on the perfect crystal, and any on an element, but not those behind its hull of competing phases."]}}